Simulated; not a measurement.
{"material": "amorphous Be₀.₆Ti₀.₄O₁.₄ on 4H-SiC", "family": "amorphous insulators on GaN and silicon carbide", "design": {"channel": "4H-SiC", "host": "Be", "guest": "Ti", "share": 0.4, "nitrogen": 0}, "what": "one periodic stack of amorphous Be₀.₆Ti₀.₄O₁.₄ and 4H-SiC(0001), with two interfaces", "formula": "Be29Ti19C120H24O79Si120", "method": "Quenched from the melt with the learned potential PET-MAD, and partly relaxed in r²SCAN with the channel's inner planes held. The barriers use this stack's line-up, HSE06 edges for the channel, and dielectric-dependent PBE0 edges for the vibrating glass. The channel is two mirrored halves, whose backs are capped with hydrogen and face each other across a gap.", "check_against_measurements": {"summary": "Barriers for holes were compared with 18 photoemission values from three groups, mostly of simple oxides on GaN. A change of insulator within one group's values was 0.63 eV off, against 1.03 eV for predicting no change, but among the metal oxides alone it was hardly better than predicting no change. Barriers for electrons failed the same check (1.6 eV off, no better than no change), and oxynitrides, the interface's own dipole and the other properties are unchecked.", "properties": {"barrier for holes": {"bar": "missed, with an error in a change of 0.63 eV, where 0.5 was allowed and predicting no change gives 1.03", "least_change_taken_as_resolved": "0.65 eV"}}, "failed": {"barrier for electrons": "an error in a change of 1.63 eV, against a bar of 0.50 and 1.60 for predicting no change"}}, "known_limit": "Against 12 measured cases on GaN and SiC, ten of this method's conduction edges were within about 0.8 eV, as often high as low. MgO's was about 3 eV too low, and that of an oxide of Al and Ti 1.5 eV too high. So a change in the barrier for electrons between insulators was no better than predicting none.", "caveats": ["By our own rule, a cell is partly crystallised if its cations' strongest Bragg peak is over half a perfect crystal's. Glassy ones have 0.15 to 0.4 of it, and some lie between.", "The hybrid's gaps of these glasses can miss those of real films by about 2 eV either way. Silica's is 9.9 eV against a measured 8.9 (Afanas'ev and Stesmans, 2000), and MgO's barriers on GaN are 2.3 eV for holes and 0.1 for electrons, against a measured 1.2 and 2.8 (Supardan and colleagues, 2019)."], "quench_ps": 14.1, "partly_crystallised": false, "strongest_bragg_peak_of_the_cations": 0.198, "barriers_ev": {"electrons": -0.335, "holes": 2.461}, "r2scan_gap_at_one_k_point_ev": 1.288, "largest_force_left_ev_angstrom": 0.113, "structure_from_learned_potential": {"lattice_angstrom": [[9.228, 5.328, 0.0], [-9.228, 5.328, 0.0], [0.0, 0.0, 44.241]], "sites_fractional": [["Si", 0.9969, 0.5042, 0.6202], ["Si", 0.1645, 0.8318, 0.6199], ["Si", 0.999, 0.0081, 0.6199], ["Si", 0.1617, 0.3374, 0.6165], ["Si", 0.3278, 0.666, 0.621], ["Si", 0.3306, 0.175, 0.6201], ["Si", 0.5024, 0.5026, 0.6221], ["Si", 0.669, 0.8439, 0.6193], ["Si", 0.4982, 0.003, 0.6191], ["Si", 0.6609, 0.3323, 0.6204], ["Si", 0.8324, 0.6748, 0.6215], ["Si", 0.8324, 0.1713, 0.6176], ["C", 0.1659, 0.6687, 0.6046], ["C", 0.33, 0.0041, 0.6068], ["C", 0.1648, 0.17, 0.6046], ["C", 0.3356, 0.5037, 0.6064], ["C", 0.4965, 0.834, 0.6062], ["C", 0.4976, 0.337, 0.6051], ["C", 0.6656, 0.6718, 0.6071], ["C", 0.8346, 0.0051, 0.6038], ["C", 0.6641, 0.1684, 0.6048], ["C", 0.829, 0.5041, 0.6069], ["C", 0.0001, 0.8386, 0.6064], ["C", 0.9966, 0.3388, 0.604], ["Si", 0.1667, 0.6669, 0.5626], ["Si", 0.3325, 0.0008, 0.5632], ["Si", 0.1663, 0.1666, 0.5623], ["Si", 0.3346, 0.5011, 0.5631], ["Si", 0.499, 0.833, 0.563], ["Si", 0.4995, 0.3342, 0.5629], ["Si", 0.6664, 0.6669, 0.5635], ["Si", 0.8338, 0.0006, 0.5621], ["Si", 0.6661, 0.167, 0.5625], ["Si", 0.8325, 0.501, 0.5636], ["Si", 0.9998, 0.834, 0.5632], ["Si", 0.9992, 0.3345, 0.562], ["C", 0.1667, 0.5, 0.5484], ["C", 0.3333, 0.8333, 0.5484], ["C", 0.1667, 1.0, 0.5484], ["C", 0.3333, 0.3333, 0.5484], ["C", 0.5, 0.6667, 0.5484], ["C", 0.5, 0.1667, 0.5484], ["C", 0.6667, 0.5, 0.5484], ["C", 0.8333, 0.8333, 0.5484], ["C", 0.6667, 1.0, 0.5484], ["C", 0.8333, 0.3333, 0.5484], ["C", 0.0, 0.6667, 0.5484], ["C", 0.0, 0.1667, 0.5484], ["Si", 0.1667, 0.5, 0.5056], ["Si", 0.3333, 0.8333, 0.5056], ["Si", 0.1667, 1.0, 0.5056], ["Si", 0.3333, 0.3333, 0.5056], ["Si", 0.5, 0.6667, 0.5056], ["Si", 0.5, 0.1667, 0.5056], ["Si", 0.6667, 0.5, 0.5056], ["Si", 0.8333, 0.8333, 0.5056], ["Si", 0.6667, 1.0, 0.5056], ["Si", 0.8333, 0.3333, 0.5056], ["Si", 0.0, 0.6667, 0.5056], ["Si", 0.0, 0.1667, 0.5056], ["C", 0.1667, 0.6667, 0.4914], ["C", 0.3333, 0.0, 0.4914], ["C", 0.1667, 0.1667, 0.4914], ["C", 0.3333, 0.5, 0.4914], ["C", 0.5, 0.8333, 0.4914], ["C", 0.5, 0.3333, 0.4914], ["C", 0.6667, 0.6667, 0.4914], ["C", 0.8333, 0.0, 0.4914], ["C", 0.6667, 0.1667, 0.4914], ["C", 0.8333, 0.5, 0.4914], ["C", 0.0, 0.8333, 0.4914], ["C", 0.0, 0.3333, 0.4914], ["Si", 0.1667, 0.6667, 0.4487], ["Si", 0.3333, 0.0, 0.4487], ["Si", 0.1667, 0.1667, 0.4487], ["Si", 0.3333, 0.5, 0.4487], ["Si", 0.5, 0.8333, 0.4487], ["Si", 0.5, 0.3333, 0.4487], ["Si", 0.6667, 0.6667, 0.4487], ["Si", 0.8333, 0.0, 0.4487], ["Si", 0.6667, 0.1667, 0.4487], ["Si", 0.8333, 0.5, 0.4487], ["Si", 0.0, 0.8333, 0.4487], ["Si", 0.0, 0.3333, 0.4487], ["C", 1.0, 0.5, 0.4346], ["C", 0.1667, 0.8333, 0.4346], ["C", 0.0, 0.0, 0.4346], ["C", 0.1667, 0.3333, 0.4346], ["C", 0.3333, 0.6667, 0.4346], ["C", 0.3333, 0.1667, 0.4346], ["C", 0.5, 0.5, 0.4346], ["C", 0.6667, 0.8333, 0.4346], ["C", 0.5, 1.0, 0.4346], ["C", 0.6667, 0.3333, 0.4346], ["C", 0.8333, 0.6667, 0.4346], ["C", 0.8333, 0.1667, 0.4346], ["Si", 1.0, 0.5, 0.3918], ["Si", 0.1667, 0.8333, 0.3918], ["Si", 0.0, 0.0, 0.3918], ["Si", 0.1667, 0.3333, 0.3918], ["Si", 0.3333, 0.6667, 0.3918], ["Si", 0.3333, 0.1667, 0.3918], ["Si", 0.5, 0.5, 0.3918], ["Si", 0.6667, 0.8333, 0.3918], ["Si", 0.5, 1.0, 0.3918], ["Si", 0.6667, 0.3333, 0.3918], ["Si", 0.8333, 0.6667, 0.3918], ["Si", 0.8333, 0.1667, 0.3918], ["C", 0.1667, 0.6667, 0.3775], ["C", 0.3333, 0.0, 0.3775], ["C", 0.1667, 0.1667, 0.3775], ["C", 0.3333, 0.5, 0.3775], ["C", 0.5, 0.8333, 0.3775], ["C", 0.5, 0.3333, 0.3775], ["C", 0.6667, 0.6667, 0.3775], ["C", 0.8333, 0.0, 0.3775], ["C", 0.6667, 0.1667, 0.3775], ["C", 0.8333, 0.5, 0.3775], ["C", 0.0, 0.8333, 0.3775], ["C", 0.0, 0.3333, 0.3775], ["H", 0.1667, 0.6667, 0.3533], ["H", 0.3333, 0.0, 0.3533], ["H", 0.1667, 0.1667, 0.3533], ["H", 0.3333, 0.5, 0.3533], ["H", 0.5, 0.8333, 0.3533], ["H", 0.5, 0.3333, 0.3533], ["H", 0.6667, 0.6667, 0.3533], ["H", 0.8333, 0.0, 0.3533], ["H", 0.6667, 0.1667, 0.3533], ["H", 0.8333, 0.5, 0.3533], ["H", 0.0, 0.8333, 0.3533], ["H", 0.0, 0.3333, 0.3533], ["Si", 0.0004, 0.5066, 0.9998], ["Si", 0.1683, 0.838, 0.9986], ["Si", 0.9961, 0.0032, 0.9997], ["Si", 0.1683, 0.332, 0.9989], ["Si", 0.3319, 0.6677, 0.0018], ["Si", 0.3333, 0.1679, 0.0018], ["Si", 0.5004, 0.501, 0.9993], ["Si", 0.6624, 0.8365, 0.0005], ["Si", 0.4984, 0.0042, 0.001], ["Si", 0.6707, 0.3419, 0.9987], ["Si", 0.8302, 0.6676, 0.9998], ["Si", 0.8284, 0.1652, 0.0009], ["C", 0.166, 0.6707, 0.0144], ["C", 0.3324, 0.0014, 0.0148], ["C", 0.1659, 0.1673, 0.0147], ["C", 0.3331, 0.4994, 0.0138], ["C", 0.4977, 0.8365, 0.0149], ["C", 0.5015, 0.3359, 0.0139], ["C", 0.6644, 0.6696, 0.0136], ["C", 0.83, 0.0004, 0.0153], ["C", 0.6658, 0.1715, 0.014], ["C", 0.8347, 0.5038, 0.015], ["C", 0.9997, 0.8359, 0.0126], ["C", 0.0005, 0.3354, 0.0121], ["Si", 0.1661, 0.6676, 0.0569], ["Si", 0.3329, 0.9998, 0.0572], ["Si", 0.1664, 0.1668, 0.057], ["Si", 0.3333, 0.4993, 0.0567], ["Si", 0.4998, 0.8341, 0.0573], ["Si", 0.5008, 0.3341, 0.0567], ["Si", 0.6663, 0.6671, 0.0566], ["Si", 0.8327, 0.9998, 0.0573], ["Si", 0.6666, 0.1679, 0.0568], ["Si", 0.8336, 0.5005, 0.057], ["Si", 0.0002, 0.8337, 0.0561], ["Si", 0.0003, 0.3337, 0.0562], ["C", 0.1667, 0.5, 0.071], ["C", 0.3333, 0.8333, 0.071], ["C", 0.1667, 1.0, 0.071], ["C", 0.3333, 0.3333, 0.071], ["C", 0.5, 0.6667, 0.071], ["C", 0.5, 0.1667, 0.071], ["C", 0.6667, 0.5, 0.071], ["C", 0.8333, 0.8333, 0.071], ["C", 0.6667, 1.0, 0.071], ["C", 0.8333, 0.3333, 0.071], ["C", 0.0, 0.6667, 0.071], ["C", 0.0, 0.1667, 0.071], ["Si", 0.1667, 0.5, 0.1138], ["Si", 0.3333, 0.8333, 0.1138], ["Si", 0.1667, 1.0, 0.1138], ["Si", 0.3333, 0.3333, 0.1138], ["Si", 0.5, 0.6667, 0.1138], ["Si", 0.5, 0.1667, 0.1138], ["Si", 0.6667, 0.5, 0.1138], ["Si", 0.8333, 0.8333, 0.1138], ["Si", 0.6667, 1.0, 0.1138], ["Si", 0.8333, 0.3333, 0.1138], ["Si", 0.0, 0.6667, 0.1138], ["Si", 0.0, 0.1667, 0.1138], ["C", 0.1667, 0.6667, 0.1281], ["C", 0.3333, 0.0, 0.1281], ["C", 0.1667, 0.1667, 0.1281], ["C", 0.3333, 0.5, 0.1281], ["C", 0.5, 0.8333, 0.1281], ["C", 0.5, 0.3333, 0.1281], ["C", 0.6667, 0.6667, 0.1281], ["C", 0.8333, 0.0, 0.1281], ["C", 0.6667, 0.1667, 0.1281], ["C", 0.8333, 0.5, 0.1281], ["C", 0.0, 0.8333, 0.1281], ["C", 0.0, 0.3333, 0.1281], ["Si", 0.1667, 0.6667, 0.1707], ["Si", 0.3333, 0.0, 0.1707], ["Si", 0.1667, 0.1667, 0.1707], ["Si", 0.3333, 0.5, 0.1707], ["Si", 0.5, 0.8333, 0.1707], ["Si", 0.5, 0.3333, 0.1707], ["Si", 0.6667, 0.6667, 0.1707], ["Si", 0.8333, 0.0, 0.1707], ["Si", 0.6667, 0.1667, 0.1707], ["Si", 0.8333, 0.5, 0.1707], ["Si", 0.0, 0.8333, 0.1707], ["Si", 0.0, 0.3333, 0.1707], ["C", 1.0, 0.5, 0.1848], ["C", 0.1667, 0.8333, 0.1848], ["C", 0.0, 0.0, 0.1848], ["C", 0.1667, 0.3333, 0.1848], ["C", 0.3333, 0.6667, 0.1848], ["C", 0.3333, 0.1667, 0.1848], ["C", 0.5, 0.5, 0.1848], ["C", 0.6667, 0.8333, 0.1848], ["C", 0.5, 1.0, 0.1848], ["C", 0.6667, 0.3333, 0.1848], ["C", 0.8333, 0.6667, 0.1848], ["C", 0.8333, 0.1667, 0.1848], ["Si", 1.0, 0.5, 0.2276], ["Si", 0.1667, 0.8333, 0.2276], ["Si", 0.0, 0.0, 0.2276], ["Si", 0.1667, 0.3333, 0.2276], ["Si", 0.3333, 0.6667, 0.2276], ["Si", 0.3333, 0.1667, 0.2276], ["Si", 0.5, 0.5, 0.2276], ["Si", 0.6667, 0.8333, 0.2276], ["Si", 0.5, 1.0, 0.2276], ["Si", 0.6667, 0.3333, 0.2276], ["Si", 0.8333, 0.6667, 0.2276], ["Si", 0.8333, 0.1667, 0.2276], ["C", 0.1667, 0.6667, 0.2419], ["C", 0.3333, 0.0, 0.2419], ["C", 0.1667, 0.1667, 0.2419], ["C", 0.3333, 0.5, 0.2419], ["C", 0.5, 0.8333, 0.2419], ["C", 0.5, 0.3333, 0.2419], ["C", 0.6667, 0.6667, 0.2419], ["C", 0.8333, 0.0, 0.2419], ["C", 0.6667, 0.1667, 0.2419], ["C", 0.8333, 0.5, 0.2419], ["C", 0.0, 0.8333, 0.2419], ["C", 0.0, 0.3333, 0.2419], ["H", 0.1667, 0.6667, 0.2661], ["H", 0.3333, 0.0, 0.2661], ["H", 0.1667, 0.1667, 0.2661], ["H", 0.3333, 0.5, 0.2661], ["H", 0.5, 0.8333, 0.2661], ["H", 0.5, 0.3333, 0.2661], ["H", 0.6667, 0.6667, 0.2661], ["H", 0.8333, 0.0, 0.2661], ["H", 0.6667, 0.1667, 0.2661], ["H", 0.8333, 0.5, 0.2661], ["H", 0.0, 0.8333, 0.2661], ["H", 0.0, 0.3333, 0.2661], ["Be", 0.8477, 0.5154, 0.9512], ["Be", 0.4853, 0.4866, 0.698], ["O", 0.7656, 0.6938, 0.8039], ["O", 0.4267, 0.2399, 0.7714], ["O", 0.0495, 0.9237, 0.9047], ["O", 0.3042, 0.531, 0.8529], ["O", 0.1635, 0.6303, 0.7061], ["O", 0.7927, 0.206, 0.868], ["O", 0.3029, 0.007, 0.9164], ["O", 0.0216, 0.3118, 0.8294], ["Be", 0.1323, 0.31, 0.9193], ["Be", 0.2616, 0.238, 0.9474], ["O", 0.2737, 0.7501, 0.8416], ["Ti", 0.2187, 0.083, 0.8903], ["O", 0.7301, 0.0346, 0.8124], ["O", 0.3166, 0.5739, 0.7475], ["Be", 0.1265, 0.157, 0.8309], ["O", 0.0005, 0.5277, 0.9625], ["O", 0.7004, 0.0719, 0.7076], ["O", 0.7662, 0.4539, 0.8598], ["O", 0.0051, 0.6831, 0.7522], ["Be", 0.9211, 0.7265, 0.8224], ["O", 0.2336, 0.5289, 0.8013], ["O", 0.5312, 0.3306, 0.8228], ["O", 0.5433, 0.6136, 0.724], ["O", 0.4797, 0.7981, 0.7048], ["O", 0.8052, 0.314, 0.8042], ["Ti", 0.6048, 0.2559, 0.7865], ["O", 0.2668, 0.298, 0.8213], ["O", 0.6917, 0.8769, 0.6554], ["O", 0.4079, 0.0381, 0.7176], ["Be", 0.0295, 0.9548, 0.791], ["O", 0.5075, 0.3495, 0.7057], ["O", 0.005, 0.0739, 0.8056], ["O", 0.1425, 0.2976, 0.7645], ["O", 0.3317, 0.1589, 0.9644], ["O", 0.1546, 0.4659, 0.9132], ["Be", 0.9302, 0.1107, 0.9488], ["O", 0.8337, 0.168, 0.6543], ["O", 0.1512, 0.803, 0.6573], ["Ti", 0.9031, 0.1699, 0.7981], ["Ti", 0.2336, 0.6182, 0.8749], ["O", 0.0788, 0.0764, 0.8613], ["O", 0.3097, 0.4258, 0.6974], ["O", 0.2208, 0.1577, 0.7202], ["O", 0.6111, 0.6213, 0.8524], ["Ti", 0.1968, 0.6263, 0.9348], ["O", 0.238, 0.2428, 0.9132], ["O", 0.0239, 0.952, 0.7567], ["Be", 0.3385, 0.6494, 0.8224], ["O", 0.5178, 0.491, 0.6594], ["O", 0.0352, 0.4733, 0.7582], ["O", 0.4905, 0.998, 0.6559], ["Be", 0.6175, 0.7909, 0.7226], ["O", 0.6145, 0.8867, 0.755], ["Ti", 0.2652, 0.9105, 0.8272], ["Ti", 0.5631, 0.9187, 0.7923], ["O", 0.505, 0.4944, 0.9619], ["Ti", 0.1798, 0.2332, 0.6809], ["Be", 0.2088, 0.4106, 0.825], ["Be", 0.1427, 0.8661, 0.9233], ["O", 0.9863, 0.0207, 0.9637], ["O", 0.8692, 0.1262, 0.7574], ["Be", 0.8396, 0.7841, 0.6907], ["O", 0.6691, 0.9727, 0.9169], ["O", 0.5057, 0.5188, 0.7851], ["O", 0.1763, 0.3123, 0.9618], ["Be", 0.1811, 0.469, 0.7688], ["Ti", 0.6315, 0.525, 0.9304], ["O", 0.0076, 0.5205, 0.6563], ["Ti", 0.9326, 0.6164, 0.8842], ["Ti", 0.8154, 0.0736, 0.8896], ["O", 0.7727, 0.8632, 0.7071], ["O", 0.0955, 0.7067, 0.9101], ["Ti", 0.9158, 0.5222, 0.7793], ["O", 0.6304, 0.14, 0.7626], ["O", 0.0239, 0.5168, 0.8682], ["Be", 0.4557, 0.5652, 0.7549], ["Be", 0.6423, 0.8193, 0.93], ["O", 0.8086, 0.1374, 0.9639], ["O", 0.6942, 0.3721, 0.9623], ["Ti", 0.3988, 0.1951, 0.7298], ["Be", 0.4064, 0.3439, 0.8008], ["Be", 0.1516, 0.643, 0.6691], ["O", 0.646, 0.8521, 0.9639], ["O", 0.3431, 0.7264, 0.9064], ["Be", 0.0087, 0.7636, 0.6732], ["O", 0.851, 0.7062, 0.6589], ["O", 0.9653, 0.1738, 0.9159], ["Be", 0.0079, 0.8201, 0.7379], ["O", 0.801, 0.9043, 0.8739], ["O", 0.5363, 0.408, 0.8982], ["Ti", 0.3256, 0.6064, 0.706], ["O", 0.3024, 0.6529, 0.658], ["O", 0.4272, 0.9785, 0.8025], ["O", 0.5007, 0.0138, 0.9632], ["O", 0.8119, 0.5364, 0.9164], ["Be", 0.6847, 0.7395, 0.8778], ["O", 0.9545, 0.5944, 0.8156], ["O", 0.0054, 0.1718, 0.7036], ["O", 0.632, 0.3132, 0.6561], ["Be", 0.0741, 0.6017, 0.7351], ["Be", 0.614, 0.676, 0.8173], ["Ti", 0.886, 0.3664, 0.8438], ["Be", 0.6467, 0.0142, 0.9508], ["Be", 0.6693, 0.56, 0.7838], ["O", 0.1461, 0.3301, 0.653], ["Be", 0.3516, 0.0192, 0.9497], ["O", 0.5119, 0.7506, 0.8135], ["O", 0.6482, 0.6971, 0.9125], ["Ti", 0.591, 0.4384, 0.8577], ["Ti", 0.8269, 0.0317, 0.6799], ["Ti", 0.05, 0.1402, 0.7431], ["O", 0.9815, 0.8026, 0.7043], ["Be", 0.5106, 0.3323, 0.6691], ["O", 0.9231, 0.7522, 0.8598], ["O", 0.7139, 0.4502, 0.7711], ["O", 0.3042, 0.0387, 0.8558], ["O", 0.0831, 0.8734, 0.8113], ["Be", 0.9615, 0.9141, 0.8733], ["O", 0.8171, 0.6473, 0.9633], ["O", 0.0014, 0.0297, 0.6574], ["O", 0.3298, 0.2033, 0.6576], ["Be", 0.7102, 0.0632, 0.7437], ["O", 0.1949, 0.8589, 0.9615], ["O", 0.3211, 0.6575, 0.9653], ["Ti", 0.5113, 0.9798, 0.695]]}, "structure_after_r2scan": {"lattice_angstrom": [[9.228, 5.328, 0.0], [-9.228, 5.328, 0.0], [0.0, 0.0, 44.241]], "sites_fractional": [["Si", 0.9972, 0.5057, 0.6207], ["Si", 0.166, 0.8296, 0.6206], ["Si", 0.0005, 0.003, 0.619], ["Si", 0.1628, 0.3337, 0.6172], ["Si", 0.3297, 0.6626, 0.6204], ["Si", 0.332, 0.1707, 0.6191], ["Si", 0.5036, 0.4981, 0.6218], ["Si", 0.669, 0.8399, 0.6188], ["Si", 0.4997, 1.0, 0.6189], ["Si", 0.663, 0.3291, 0.6196], ["Si", 0.8314, 0.6702, 0.62], ["Si", 0.8334, 0.1674, 0.6182], ["C", 0.1668, 0.6663, 0.6048], ["C", 0.3314, 0.0009, 0.6069], ["C", 0.1658, 0.1674, 0.6044], ["C", 0.336, 0.4996, 0.6066], ["C", 0.4972, 0.8313, 0.6059], ["C", 0.4992, 0.3338, 0.6047], ["C", 0.6649, 0.6685, 0.6066], ["C", 0.8355, 0.0022, 0.6038], ["C", 0.6661, 0.1652, 0.6048], ["C", 0.8298, 0.501, 0.6063], ["C", 0.0012, 0.8349, 0.606], ["C", 0.9977, 0.3383, 0.6053], ["Si", 0.1667, 0.6664, 0.5627], ["Si", 0.3326, 0.9999, 0.5631], ["Si", 0.1665, 0.1664, 0.5621], ["Si", 0.3346, 0.5002, 0.5631], ["Si", 0.4991, 0.8325, 0.5629], ["Si", 0.4997, 0.3337, 0.5626], ["Si", 0.666, 0.6664, 0.5631], ["Si", 0.8339, 0.0003, 0.562], ["Si", 0.6665, 0.1662, 0.5624], ["Si", 0.8327, 0.5001, 0.5632], ["Si", 0.0004, 0.8336, 0.563], ["Si", 0.9992, 0.3347, 0.5626], ["C", 0.1667, 0.5, 0.5484], ["C", 0.3333, 0.8333, 0.5484], ["C", 0.1667, 1.0, 0.5484], ["C", 0.3333, 0.3333, 0.5484], ["C", 0.5, 0.6667, 0.5484], ["C", 0.5, 0.1667, 0.5484], ["C", 0.6667, 0.5, 0.5484], ["C", 0.8333, 0.8333, 0.5484], ["C", 0.6667, 1.0, 0.5484], ["C", 0.8333, 0.3333, 0.5484], ["C", 0.0, 0.6667, 0.5484], ["C", 0.0, 0.1667, 0.5484], ["Si", 0.1667, 0.5, 0.5056], ["Si", 0.3333, 0.8333, 0.5056], ["Si", 0.1667, 1.0, 0.5056], ["Si", 0.3333, 0.3333, 0.5056], ["Si", 0.5, 0.6667, 0.5056], ["Si", 0.5, 0.1667, 0.5056], ["Si", 0.6667, 0.5, 0.5056], ["Si", 0.8333, 0.8333, 0.5056], ["Si", 0.6667, 1.0, 0.5056], ["Si", 0.8333, 0.3333, 0.5056], ["Si", 0.0, 0.6667, 0.5056], ["Si", 0.0, 0.1667, 0.5056], ["C", 0.1667, 0.6667, 0.4914], ["C", 0.3333, 0.0, 0.4914], ["C", 0.1667, 0.1667, 0.4914], ["C", 0.3333, 0.5, 0.4914], ["C", 0.5, 0.8333, 0.4914], ["C", 0.5, 0.3333, 0.4914], ["C", 0.6667, 0.6667, 0.4914], ["C", 0.8333, 0.0, 0.4914], ["C", 0.6667, 0.1667, 0.4914], ["C", 0.8333, 0.5, 0.4914], ["C", 0.0, 0.8333, 0.4914], ["C", 0.0, 0.3333, 0.4914], ["Si", 0.1667, 0.6667, 0.4487], ["Si", 0.3333, 0.0, 0.4487], ["Si", 0.1667, 0.1667, 0.4487], ["Si", 0.3333, 0.5, 0.4487], ["Si", 0.5, 0.8333, 0.4487], ["Si", 0.5, 0.3333, 0.4487], ["Si", 0.6667, 0.6667, 0.4487], ["Si", 0.8333, 0.0, 0.4487], ["Si", 0.6667, 0.1667, 0.4487], ["Si", 0.8333, 0.5, 0.4487], ["Si", 0.0, 0.8333, 0.4487], ["Si", 0.0, 0.3333, 0.4487], ["C", 1.0, 0.5, 0.4346], ["C", 0.1667, 0.8333, 0.4346], ["C", 0.0, 0.0, 0.4346], ["C", 0.1667, 0.3333, 0.4346], ["C", 0.3333, 0.6667, 0.4346], ["C", 0.3333, 0.1667, 0.4346], ["C", 0.5, 0.5, 0.4346], ["C", 0.6667, 0.8333, 0.4346], ["C", 0.5, 1.0, 0.4346], ["C", 0.6667, 0.3333, 0.4346], ["C", 0.8333, 0.6667, 0.4346], ["C", 0.8333, 0.1667, 0.4346], ["Si", 1.0, 0.5, 0.3918], ["Si", 0.1667, 0.8333, 0.3918], ["Si", 0.0, 0.0, 0.3918], ["Si", 0.1667, 0.3333, 0.3918], ["Si", 0.3333, 0.6667, 0.3918], ["Si", 0.3333, 0.1667, 0.3918], ["Si", 0.5, 0.5, 0.3918], ["Si", 0.6667, 0.8333, 0.3918], ["Si", 0.5, 1.0, 0.3918], ["Si", 0.6667, 0.3333, 0.3918], ["Si", 0.8333, 0.6667, 0.3918], ["Si", 0.8333, 0.1667, 0.3918], ["C", 0.1667, 0.6667, 0.3775], ["C", 0.3333, 0.0, 0.3775], ["C", 0.1667, 0.1667, 0.3775], ["C", 0.3333, 0.5, 0.3775], ["C", 0.5, 0.8333, 0.3775], ["C", 0.5, 0.3333, 0.3775], ["C", 0.6667, 0.6667, 0.3775], ["C", 0.8333, 0.0, 0.3775], ["C", 0.6667, 0.1667, 0.3775], ["C", 0.8333, 0.5, 0.3775], ["C", 0.0, 0.8333, 0.3775], ["C", 0.0, 0.3333, 0.3775], ["H", 0.1667, 0.6667, 0.3533], ["H", 0.3333, 0.0, 0.3533], ["H", 0.1667, 0.1667, 0.3533], ["H", 0.3333, 0.5, 0.3533], ["H", 0.5, 0.8333, 0.3533], ["H", 0.5, 0.3333, 0.3533], ["H", 0.6667, 0.6667, 0.3533], ["H", 0.8333, 0.0, 0.3533], ["H", 0.6667, 0.1667, 0.3533], ["H", 0.8333, 0.5, 0.3533], ["H", 0.0, 0.8333, 0.3533], ["H", 0.0, 0.3333, 0.3533], ["Si", 0.0024, 0.5022, 0.9996], ["Si", 0.1689, 0.8347, 0.9988], ["Si", 0.9967, 0.9989, 0.9999], ["Si", 0.1696, 0.3274, 0.9984], ["Si", 0.3326, 0.6643, 0.0017], ["Si", 0.3349, 0.1639, 0.0018], ["Si", 0.5008, 0.4972, 0.9994], ["Si", 0.663, 0.8319, 0.0009], ["Si", 0.5001, 0.0002, 0.0009], ["Si", 0.6711, 0.3391, 0.9985], ["Si", 0.8324, 0.6647, 0.9996], ["Si", 0.8288, 0.1609, 0.0004], ["C", 0.1669, 0.6674, 0.0142], ["C", 0.334, 0.9981, 0.0148], ["C", 0.1671, 0.1637, 0.0145], ["C", 0.3335, 0.4963, 0.0136], ["C", 0.4983, 0.8327, 0.0149], ["C", 0.502, 0.3326, 0.0139], ["C", 0.6658, 0.6659, 0.0134], ["C", 0.8305, 0.9971, 0.0152], ["C", 0.667, 0.1691, 0.0135], ["C", 0.8361, 0.5005, 0.0147], ["C", 0.0004, 0.8327, 0.0127], ["C", 0.0013, 0.3311, 0.0116], ["Si", 0.1662, 0.6671, 0.0568], ["Si", 0.3333, 0.9992, 0.0572], ["Si", 0.1666, 0.1663, 0.0569], ["Si", 0.3333, 0.4986, 0.0566], ["Si", 0.4996, 0.8334, 0.0573], ["Si", 0.5008, 0.3335, 0.0567], ["Si", 0.6665, 0.6665, 0.0566], ["Si", 0.8327, 0.9992, 0.0572], ["Si", 0.6668, 0.1676, 0.0566], ["Si", 0.8339, 0.5, 0.0569], ["Si", 0.0002, 0.833, 0.0562], ["Si", 0.0004, 0.3328, 0.056], ["C", 0.1667, 0.5, 0.071], ["C", 0.3333, 0.8333, 0.071], ["C", 0.1667, 1.0, 0.071], ["C", 0.3333, 0.3333, 0.071], ["C", 0.5, 0.6667, 0.071], ["C", 0.5, 0.1667, 0.071], ["C", 0.6667, 0.5, 0.071], ["C", 0.8333, 0.8333, 0.071], ["C", 0.6667, 1.0, 0.071], ["C", 0.8333, 0.3333, 0.071], ["C", 0.0, 0.6667, 0.071], ["C", 0.0, 0.1667, 0.071], ["Si", 0.1667, 0.5, 0.1138], ["Si", 0.3333, 0.8333, 0.1138], ["Si", 0.1667, 1.0, 0.1138], ["Si", 0.3333, 0.3333, 0.1138], ["Si", 0.5, 0.6667, 0.1138], ["Si", 0.5, 0.1667, 0.1138], ["Si", 0.6667, 0.5, 0.1138], ["Si", 0.8333, 0.8333, 0.1138], ["Si", 0.6667, 1.0, 0.1138], ["Si", 0.8333, 0.3333, 0.1138], ["Si", 0.0, 0.6667, 0.1138], ["Si", 0.0, 0.1667, 0.1138], ["C", 0.1667, 0.6667, 0.1281], ["C", 0.3333, 0.0, 0.1281], ["C", 0.1667, 0.1667, 0.1281], ["C", 0.3333, 0.5, 0.1281], ["C", 0.5, 0.8333, 0.1281], ["C", 0.5, 0.3333, 0.1281], ["C", 0.6667, 0.6667, 0.1281], ["C", 0.8333, 0.0, 0.1281], ["C", 0.6667, 0.1667, 0.1281], ["C", 0.8333, 0.5, 0.1281], ["C", 0.0, 0.8333, 0.1281], ["C", 0.0, 0.3333, 0.1281], ["Si", 0.1667, 0.6667, 0.1707], ["Si", 0.3333, 0.0, 0.1707], ["Si", 0.1667, 0.1667, 0.1707], ["Si", 0.3333, 0.5, 0.1707], ["Si", 0.5, 0.8333, 0.1707], ["Si", 0.5, 0.3333, 0.1707], ["Si", 0.6667, 0.6667, 0.1707], ["Si", 0.8333, 0.0, 0.1707], ["Si", 0.6667, 0.1667, 0.1707], ["Si", 0.8333, 0.5, 0.1707], ["Si", 0.0, 0.8333, 0.1707], ["Si", 0.0, 0.3333, 0.1707], ["C", 1.0, 0.5, 0.1848], ["C", 0.1667, 0.8333, 0.1848], ["C", 0.0, 0.0, 0.1848], ["C", 0.1667, 0.3333, 0.1848], ["C", 0.3333, 0.6667, 0.1848], ["C", 0.3333, 0.1667, 0.1848], ["C", 0.5, 0.5, 0.1848], ["C", 0.6667, 0.8333, 0.1848], ["C", 0.5, 1.0, 0.1848], ["C", 0.6667, 0.3333, 0.1848], ["C", 0.8333, 0.6667, 0.1848], ["C", 0.8333, 0.1667, 0.1848], ["Si", 1.0, 0.5, 0.2276], ["Si", 0.1667, 0.8333, 0.2276], ["Si", 0.0, 0.0, 0.2276], ["Si", 0.1667, 0.3333, 0.2276], ["Si", 0.3333, 0.6667, 0.2276], ["Si", 0.3333, 0.1667, 0.2276], ["Si", 0.5, 0.5, 0.2276], ["Si", 0.6667, 0.8333, 0.2276], ["Si", 0.5, 1.0, 0.2276], ["Si", 0.6667, 0.3333, 0.2276], ["Si", 0.8333, 0.6667, 0.2276], ["Si", 0.8333, 0.1667, 0.2276], ["C", 0.1667, 0.6667, 0.2419], ["C", 0.3333, 0.0, 0.2419], ["C", 0.1667, 0.1667, 0.2419], ["C", 0.3333, 0.5, 0.2419], ["C", 0.5, 0.8333, 0.2419], ["C", 0.5, 0.3333, 0.2419], ["C", 0.6667, 0.6667, 0.2419], ["C", 0.8333, 0.0, 0.2419], ["C", 0.6667, 0.1667, 0.2419], ["C", 0.8333, 0.5, 0.2419], ["C", 0.0, 0.8333, 0.2419], ["C", 0.0, 0.3333, 0.2419], ["H", 0.1667, 0.6667, 0.2661], ["H", 0.3333, 0.0, 0.2661], ["H", 0.1667, 0.1667, 0.2661], ["H", 0.3333, 0.5, 0.2661], ["H", 0.5, 0.8333, 0.2661], ["H", 0.5, 0.3333, 0.2661], ["H", 0.6667, 0.6667, 0.2661], ["H", 0.8333, 0.0, 0.2661], ["H", 0.6667, 0.1667, 0.2661], ["H", 0.8333, 0.5, 0.2661], ["H", 0.0, 0.8333, 0.2661], ["H", 0.0, 0.3333, 0.2661], ["Be", 0.8569, 0.515, 0.9512], ["Be", 0.4928, 0.4716, 0.6968], ["O", 0.7761, 0.6588, 0.8046], ["O", 0.4338, 0.2022, 0.7719], ["O", 0.0599, 0.9064, 0.9052], ["O", 0.3233, 0.5042, 0.8526], ["O", 0.1716, 0.6141, 0.7066], ["O", 0.8048, 0.181, 0.8661], ["O", 0.3146, 0.9938, 0.9166], ["O", 0.0395, 0.2871, 0.8289], ["Be", 0.1339, 0.2907, 0.92], ["Be", 0.2664, 0.2299, 0.9475], ["O", 0.2977, 0.7269, 0.8401], ["Ti", 0.2276, 0.0656, 0.8909], ["O", 0.7538, 0.0044, 0.8106], ["O", 0.3229, 0.5448, 0.7469], ["Be", 0.1417, 0.1267, 0.8297], ["O", 0.004, 0.5192, 0.962], ["O", 0.7079, 0.0507, 0.7077], ["O", 0.7827, 0.4288, 0.861], ["O", 0.0039, 0.6467, 0.7526], ["Be", 0.9403, 0.6959, 0.8221], ["O", 0.2514, 0.5025, 0.8008], ["O", 0.5442, 0.3147, 0.8241], ["O", 0.5526, 0.5946, 0.7226], ["O", 0.4878, 0.7784, 0.7045], ["O", 0.8193, 0.2795, 0.804], ["Ti", 0.6036, 0.2087, 0.7878], ["O", 0.2781, 0.2682, 0.8201], ["O", 0.6902, 0.8687, 0.6551], ["O", 0.4214, 0.0223, 0.7173], ["Be", 0.0472, 0.9221, 0.7892], ["O", 0.5116, 0.3319, 0.705], ["O", 0.0225, 0.0404, 0.8044], ["O", 0.1367, 0.2619, 0.7662], ["O", 0.3362, 0.1523, 0.9643], ["O", 0.1589, 0.4457, 0.9122], ["Be", 0.9256, 0.0965, 0.9486], ["O", 0.8368, 0.158, 0.655], ["O", 0.155, 0.7998, 0.6577], ["Ti", 0.9304, 0.147, 0.7965], ["Ti", 0.2492, 0.5909, 0.8738], ["O", 0.0911, 0.0514, 0.8606], ["O", 0.3156, 0.4095, 0.6967], ["O", 0.2306, 0.1397, 0.7194], ["O", 0.636, 0.6055, 0.855], ["Ti", 0.2038, 0.6079, 0.9335], ["O", 0.24, 0.2247, 0.9133], ["O", 0.0324, 0.9175, 0.7546], ["Be", 0.3602, 0.6198, 0.822], ["O", 0.5209, 0.481, 0.6589], ["O", 0.0438, 0.4427, 0.7577], ["O", 0.4953, 0.9916, 0.656], ["Be", 0.6285, 0.769, 0.7212], ["O", 0.6224, 0.8609, 0.755], ["Ti", 0.2879, 0.889, 0.8272], ["Ti", 0.5829, 0.8911, 0.7934], ["O", 0.5053, 0.4856, 0.962], ["Ti", 0.1848, 0.2196, 0.6801], ["Be", 0.2234, 0.382, 0.8243], ["Be", 0.1521, 0.8517, 0.9245], ["O", 0.986, 0.0119, 0.9637], ["O", 0.876, 0.0879, 0.7567], ["Be", 0.8467, 0.761, 0.6892], ["O", 0.6713, 0.9546, 0.9163], ["O", 0.5086, 0.4767, 0.7811], ["O", 0.1807, 0.3055, 0.9612], ["Be", 0.191, 0.441, 0.7689], ["Ti", 0.6356, 0.5045, 0.9323], ["O", 0.005, 0.5389, 0.6575], ["Ti", 0.9469, 0.5955, 0.8842], ["Ti", 0.8202, 0.0504, 0.8893], ["O", 0.7842, 0.8454, 0.7056], ["O", 0.109, 0.6928, 0.9106], ["Ti", 0.918, 0.4839, 0.779], ["O", 0.6447, 0.1155, 0.7616], ["O", 0.0423, 0.5002, 0.8671], ["Be", 0.4645, 0.537, 0.7534], ["Be", 0.6418, 0.8015, 0.9309], ["O", 0.8076, 0.129, 0.9632], ["O", 0.6936, 0.3711, 0.9616], ["Ti", 0.4095, 0.1772, 0.7293], ["Be", 0.4194, 0.319, 0.8001], ["Be", 0.1664, 0.6472, 0.6696], ["O", 0.6454, 0.8437, 0.9641], ["O", 0.3541, 0.7026, 0.9052], ["Be", 0.9905, 0.6951, 0.6709], ["O", 0.8458, 0.6879, 0.6571], ["O", 0.9676, 0.156, 0.9156], ["Be", 0.0043, 0.778, 0.7364], ["O", 0.8145, 0.882, 0.8747], ["O", 0.5471, 0.3878, 0.8993], ["Ti", 0.3319, 0.589, 0.706], ["O", 0.3055, 0.6462, 0.6575], ["O", 0.4641, 0.9773, 0.8051], ["O", 0.5028, 0.006, 0.963], ["O", 0.8229, 0.5296, 0.9162], ["Be", 0.6967, 0.7202, 0.8809], ["O", 0.9634, 0.558, 0.8156], ["O", 0.0131, 0.1518, 0.7042], ["O", 0.6378, 0.3074, 0.6553], ["Be", 0.0779, 0.5715, 0.7354], ["Be", 0.6512, 0.6695, 0.8217], ["Ti", 0.9029, 0.3441, 0.8423], ["Be", 0.6466, 0.0001, 0.9505], ["Be", 0.6714, 0.5219, 0.7847], ["O", 0.1454, 0.3196, 0.6538], ["Be", 0.3554, 0.0117, 0.9504], ["O", 0.5351, 0.7214, 0.8142], ["O", 0.6518, 0.6795, 0.9145], ["Ti", 0.6088, 0.4179, 0.8591], ["Ti", 0.8347, 0.0174, 0.6788], ["Ti", 0.0563, 0.1075, 0.7422], ["O", 0.9691, 0.7448, 0.7034], ["Be", 0.5138, 0.3207, 0.668], ["O", 0.9458, 0.7323, 0.8591], ["O", 0.7178, 0.4116, 0.7728], ["O", 0.3114, 0.0079, 0.8563], ["O", 0.1043, 0.8423, 0.8094], ["Be", 0.9746, 0.8919, 0.8732], ["O", 0.823, 0.6434, 0.963], ["O", 0.0045, 0.0205, 0.6567], ["O", 0.3322, 0.1949, 0.6568], ["Be", 0.7186, 0.0346, 0.7434], ["O", 0.1963, 0.856, 0.9618], ["O", 0.3243, 0.6525, 0.965], ["Ti", 0.5211, 0.9615, 0.6941]]}, "definitions": "The barrier for holes is the channel's valence edge less the insulator's, and that for electrons is the insulator's conduction edge less the channel's. By our own rule, the glass's valence edge passes over one filled level for every 20 anions, which in oxides usually puts it 0.2 to 0.7 eV under the highest, and with nitrogen can put it further. Its conduction edge passes over up to as many empty levels that are spread over fewer than ten atoms.", "run_times": ["r²SCAN and HSE06 on the channel's crystal (8 atoms): 8 s on 16 vCPUs (Intel Xeon).", "melt, quench and vibrations of the glass with PET-MAD, 6 runs (120 atoms): 2,439 to 3,404 s each on 4 vCPUs (AMD EPYC).", "r²SCAN relaxation of the glass in the DFT code, 6 runs (120 atoms): 126 to 853 s each on 16 vCPUs (AMD EPYC, Intel Xeon).", "levels of the glass in the DFT code, once with HSE06 and twice with dielectric-dependent PBE0, 6 runs (120 atoms): 189 to 798 s each on 16 vCPUs (AMD EPYC, Intel Xeon).", "melt and quench of the insulator on the channel with PET-MAD, 10 runs (295 atoms): 785 to 1,847 s each on 16 vCPUs (AMD EPYC, Intel Xeon).", "r²SCAN relaxation of the stack in the DFT code, 10 runs (391 atoms): 169 to 336 s each on 16 vCPUs (AMD EPYC, Intel Xeon)."]}